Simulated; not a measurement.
{"formula": "Ca2Co2Sn2C", "space_group": "C2/m", "property": "electric field gradients and quadrupole couplings", "method": {"name": "r²SCAN", "program": "dft", "known_error": "In our tests on 74 crystals, none a known magnet or with a U, 83 quadrupole couplings lay typically 10% from the measured ones, but small ones can be far off, and in four salts with nearly degenerate d orbitals Fe's Mössbauer splittings were mostly 1.6 to 3 times too large."}, "notes": ["The gradients are for atoms at rest. Vzz is the tensor's principal value of largest size. A coupling is the size of eQVzz/h, for the isotope's tabulated quadrupole moment Q (Stone, IAEA, INDC(NDS)-0833, 2021).", "Spin–orbit coupling is left out, which can move the gradients at and beside Sn. In our tests it moved some heavy elements' by next to nothing, and Bi's in Bi₂Se₃ by over half.", "The gradients are those of the magnetic state, whose order, uneven filling of the orbitals or slight distortion can give a site a gradient or an asymmetry that the structure's symmetry forbids. Where it makes a site's atoms differ, the largest is given. An NQR line leaves out the hyperfine field of that order, which would split it.", "The remaining notes are on the crystal's structure and ground state.", "r²SCAN puts the magnetic metals Cr, Fe and Co too low in energy beside many of their compounds, so one that has been made can seem unstable, most of all where that element is among its competing phases.", "r²SCAN can give a metal moments that are too large, or that the real one lacks, and can choose the wrong order."], "caution": "Some of these results are doubtful; see the notes after them.", "structure": {"cell": {"a": 11.328, "b": 4.249, "c": 7.278, "beta": 129.07}, "sites": [["Ca", "4i", 0.4466, 0, 0.1726], ["Co", "4i", 0.1802, 0, 0.2688], ["Sn", "4i", 0.1678, 0, 0.6097], ["C", "2a", 0, 0, 0]], "relaxed_in": "r²SCAN", "starting_structure": "a calculated one from the Alexandria database"}, "values": {"sites": {"Ca": {"Vzz_1e21_V_per_m2": -0.81, "asymmetry": 0.48, "isotope": "43Ca", "quadrupole_coupling_size_MHz": 0.795, "highest_NQR_line_MHz": 0.166}, "Co": {"Vzz_1e21_V_per_m2": 3.83, "asymmetry": 0.31, "Vzz_axis": "at 39° to its shortest bond (to C)", "isotope": "59Co", "quadrupole_coupling_size_MHz": 38.9, "highest_NQR_line_MHz": 8.26}, "Sn": {"Vzz_1e21_V_per_m2": -13.3, "asymmetry": 0.99}, "C": {"Vzz_1e21_V_per_m2": -3.92, "asymmetry": 0.23}}}, "ground_state": {"method": "r²SCAN", "program": "dft", "energy_above_hull_meV_per_atom": 147, "magnetic_order": "antiferromagnetic"}, "notes_on_the_results": {"notes": ["By Löwdin's projections, Co's d orbitals hold 7.88 electrons, and dxy + dx²−y² − (dxz + dyz)/2 − dz² is +0.18, with z along the axis of Vzz. These counts move charge from anions to cations, so they compare only between sites with like neighbours, and to about 0.03 electron. A positive imbalance makes Vzz more positive, but uneven p orbitals, which aren't counted, often outweigh it.", "At Ca, Sn and C, a coarser mesh of k-points may change the gradient by up to a quarter, or by 0.04 × 10²¹ V/m² where it is small.", "Where the asymmetry is near 1, Vzz's sign and axis say little."]}, "run_times": {"this_property": ["r²SCAN single point with electric field gradients, 2 runs (14 atoms, spin-polarised): 39 s (320 k-points) and 79 s (720 k-points) on 16 vCPUs (AMD EPYC).", "r²SCAN single point (14 atoms, 336 k-points, spin-polarised): 46 s on 16 vCPUs (AMD EPYC).", "Together these used 44 vCPU-minutes."]}}